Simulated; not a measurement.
{"formula": "Sc6PdIn2", "space_group": "P-62m", "property": "plasma frequency and Fermi velocity", "method": {"name": "r²SCAN", "program": "The DFT code and BoltzTraP2 26.3.1", "known_error": "In our tests on 28 metals, its plasma frequencies missed the measured ones by 13% in the median and were mostly too high, most of all in the magnets Fe and FeSn, at 1.7 and 2.6 times the measured."}, "notes": ["BoltzTraP2 interpolated the bands from 224 irreducible k-points. The sums over the Fermi surface are at 300 K, without spin–orbit coupling. The plasma frequency is Drude's, unscreened. All electrons are taken to have one mean free path λ, which isn't calculated. Correlations that make electrons heavier are left out.", "These are the figures of the magnetic order that is given, and can change much with that order.", "The remaining notes are on the crystal's structure and ground state.", "r²SCAN can give a metal moments that are too large, or that the real one lacks, and can choose the wrong order."], "structure": {"cell": {"a": 8.201, "c": 3.52}, "sites": [["Sc", "3f", 0.3934, 0, 0], ["Sc", "3g", 0.7492, 0, 0.5], ["Pd", "1a", 0, 0, 0], ["In", "2d", "1/3", "2/3", 0.5]], "relaxed_in": "r²SCAN", "starting_structure": "a calculated one from the Alexandria database"}, "values": {"plasma_frequency_eV": 2.88, "rms_fermi_velocity_1e5_m_per_s": 3.25, "resistivity_times_mean_free_path_1e-16_ohm_m2": 22.9, "lowest_plasma_frequency_eV": 1.48, "highest_plasma_frequency_eV": 4.52, "resistivity_times_mean_free_path_along_best_axis_1e-16_ohm_m2": 10.1, "resistivity_times_mean_free_path_along_worst_axis_1e-16_ohm_m2": 62.7, "spin_polarisation_of_current_percent": 7}, "ground_state": {"method": "r²SCAN", "program": "dft", "energy_above_hull_meV_per_atom": 20, "magnetic_order": "ferromagnetic"}, "notes_on_the_results": {"notes": ["The plasma frequency is 1.48 eV in the ab plane and 4.52 along c, with a root mean square of 2.88.", "The resistivity times λ is 62.7 × 10⁻¹⁶ Ω m² in the ab plane and 10.1 along c, with a harmonic mean of 22.9.", "The mean plasma frequency is 2.10 eV for the majority spin and 1.97 eV for the minority spin, which add in squares. In these sums the two spins have 0.58 and 0.10 states per eV and atom, with root-mean-square velocities of 2.58 and 5.68 × 10⁵ m/s. With one relaxation time, the current's spin polarisation is 7%, in favour of the majority spin."]}, "run_times": {"this_property": ["r²SCAN single point with band energies, 5 runs (9 atoms, 504 k-points, spin-polarised): from 27 s (bands at 49 k-points) to 55 s (bands at 320 k-points) on 16 vCPUs (AMD EPYC), summing to 3.3 min.", "BoltzTraP2, band interpolation and Boltzmann transport, 3 runs (9 atoms): from 4 s (13 bands, 49 irreducible k-points) to 4 s (14 bands, 224 irreducible k-points) on 4 vCPUs (AMD EPYC), summing to 12 s.", "Together these used 54 vCPU-minutes."]}}